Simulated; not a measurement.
{"step": "Si3H8* → SiH3SiHSiH3* + H*", "face": "PtSi(011)", "about": "Part of a network of reactions for the thermal atomic layer deposition of PtSi on itself. The slab was cut from the crystal at rev-vdW-DF2's lattice (a = 5.657, b = 3.626, c = 5.967 Å), and is 8.2 Å thick, with its lowest 50% of atoms held and Si outermost. In rev-vdW-DF2 it had the lowest surface energy of 37 endings of 9 low-index faces that aren't polar, each in its smallest cell, at chemical potentials midway between those of the film's equilibria with its two neighbouring solids. In rev-vdW-DF2's tests of this slab with Cl, CO and an adatom, a finer k-mesh than the energies' moved an energy of adsorption by up to 0.02 eV (1.4%), and more held layers by 0.11 eV (9.7%), where the percentages are of those energies' mean size.", "method": "Plane-wave PAW DFT in our DFT code. rev-vdW-DF2 made the structures and vibrations, from starts that learned potentials proposed, and r²SCAN+rVV10, optB88-vdW and RPBE are single points on those structures. optB88-vdW is close kin to rev-vdW-DF2, so their agreement shows little, and RPBE has no dispersion, so it binds large fragments too weakly. A star marks what is adsorbed. Each fragment is alone in its cell on a clean face, where a film that grows is crowded and rough. Energies are electronic, with no zero-point energy unless they say so. The slab is Pt48Si48, with its lowest 48 atoms held, in a cell of 1.58 nm² by 27.5 Å, with a dipole correction. Its k-mesh is 2×2 shifted for structures and 2×2 shifted for energies, which are extrapolated from a Gaussian smearing of 0.2 eV. Each energy had a search for lower electronic states. rev-vdW-DF2's also tested for a magnet, and the other methods have spin only where it found one. Wavenumbers are with the slab held still, so by the reduced mass the stretch of a bond to one of its atoms is too low, by up to about half where that atom is much the lighter. Reactants and products are each at their lowest found, and apart, from runs that aren't among those timed here. For a metal complex that any cycle doses, a whole silane, H2, O2, O3 and N2O, that is only among the forms in which it lands from the gas. Free molecules and solids were relaxed in rev-vdW-DF2 too, in cells and meshes of their own, and each method has one cutoff for them and the slab. Atoms count as bonded within 1.22 times the sum of their covalent radii plus 0.1 Å, and hollows of different stacking aren't told apart.", "search": "The learned potential PET-MAD began 18 scans and 40 guesses with the bonds half made, and refined the lowest, which it also tried at 24 other places. Another learned potential climbed from 32 copies of the lowest tops. DFT tried 4 of the lowest paths, and a lower one may exist. Moves between sites and conformers are taken to be faster than the step. One calculator jumped between all these structures, which is the likely cause of any warning on its trajectory's energy.", "known_errors": ["Against 15 barriers of small molecules on Ru, Rh, Ir and NiAl, derived from measurements (three are those of functionals that match molecular beams, one of them RPBE), the mean absolute error was 0.41 eV (46% of the mean size) in rev-vdW-DF2, 0.50 (55%) in r²SCAN+rVV10, 0.35 (39%) in optB88-vdW and 0.16 (18%) in RPBE. On average rev-vdW-DF2 put the 7 from the gas 0.56 eV (77%) too low, the 5 splittings on the surface 0.29 eV (31%) too low and the 3 recombinations 0.28 eV (22%) too high. In rev-vdW-DF2, 29 differences between them of over 0.2 eV (0.87 on average) were 58% off, and 86% had the right sign. So rev-vdW-DF2 missed our pass mark (0.2 eV and 25%, with differences under 50% off and 85% right in sign). RPBE met it. Trends between faces are barely tested. No measured case had a halogen, a precursor or a large ligand, or was on Mo or a silicide.", "A random 162 steps were searched again on PET-MAD alone, about three times as hard and from another seed. In rev-vdW-DF2 its top was over 0.1 eV lower (about 14% of a typical barrier) in 24, and that much higher in 11. Only 10 of the lower ones were converged saddles that lead to the products, and those were at most 0.5 eV lower.", "As a test of the program alone, VASP made r²SCAN+rVV10 single points on the same structures for 1099 steps of smaller fragments without spin. Its barriers differed from our DFT code's by a mean 0.004 eV (0.6% of their mean size), and by at most 0.03."], "outcome": "The top is a saddle that was converged on DFT's forces, with a negative curvature along its mode. DFT relaxations from its two sides gave the structures before and after it. Those could stop at 0.05 eV/Å, so either may be a shelf and no true minimum.", "top_above_the_reactants_eV": {"rev-vdW-DF2": 0.15, "r²SCAN+rVV10": 0.09, "optB88-vdW": 0.21, "RPBE": 0.19, "range": "0.12 eV, 75% of their mean size (0.12 eV without RPBE)"}, "top_above_the_free_molecule_eV": {"rev-vdW-DF2": -0.33, "r²SCAN+rVV10": -0.43, "optB88-vdW": -0.38, "RPBE": 0.48, "range": "0.91 eV, 225% of their mean size (0.10 eV without RPBE)", "signs": "differ, but only by RPBE's"}, "reaction_energy_eV": {"rev-vdW-DF2": -1.47, "r²SCAN+rVV10": -1.77, "optB88-vdW": -1.42, "RPBE": -1.44, "range": "0.35 eV, 23% of their mean size (0.35 eV without RPBE)", "signs": "agree"}, "rates": {"about": "By transition-state theory, at kT/h over the highest in free energy of the top and the two sides, with no tunnelling, diffusion or count of equivalent paths. Where two fragments meet, a constant is per site, and is to be multiplied by both coverages. The adsorbate's atoms vibrate harmonically on a rigid slab, with imaginary modes and those under 50 cm⁻¹ raised to that, which understates the entropy of what is loosely bound.", "°C": [200, 300, 400], "forward": {"rev-vdW-DF2_zero_point_change_to_the_top_eV": -0.08, "rev-vdW-DF2_prefactor_over_the_top_at_300_°C_per_s": "1.2e+12", "log10_rate_constant_per_s": {"rev-vdW-DF2": [11.3, 11.4, 11.5], "r²SCAN+rVV10": [12.0, 12.0, 12.0], "optB88-vdW": [10.6, 10.9, 11.1], "RPBE": [10.9, 11.1, 11.3], "range": [1.4, 1.1, 0.9], "range_without_RPBE": [1.4, 1.1, 0.9]}}, "backward": {"rev-vdW-DF2_zero_point_change_to_the_top_eV": -0.08, "rev-vdW-DF2_prefactor_over_the_top_at_300_°C_per_s": "5.8e+12", "log10_rate_constant_per_s": {"rev-vdW-DF2": [-3.7, -0.8, 1.3], "r²SCAN+rVV10": [-6.2, -2.9, -0.5], "optB88-vdW": [-3.8, -0.9, 1.2], "RPBE": [-3.8, -0.9, 1.2], "range": [2.5, 2.1, 1.8], "range_without_RPBE": [2.5, 2.1, 1.8]}}, "from_the_gas": {"about": "Of an ideal gas that is trapped at every collision, and then either leaves or takes this step, on 15 sites a nm².", "collisions_per_site_and_s_at_10_Pa": [8400.0, 7600.0, 7000.0], "log10_chance_per_collision": {"rev-vdW-DF2": [-0.7, -1.1, -1.5], "r²SCAN+rVV10": [-0.1, -0.5, -0.8], "optB88-vdW": [-0.3, -0.8, -1.1], "RPBE": [-9.3, -8.3, -7.6], "range": [9.2, 7.8, 6.8], "range_without_RPBE": [0.6, 0.6, 0.7]}}}, "in_rev-vdW-DF2": {"apart": {"Si3H8*": "no bond to the slab", "H*": "H to 1 Si", "SiH3SiHSiH3*": "Si to 1 Si"}, "along_the_path": {"before": {"eV_against_the_top_on_the_structures_mesh": -0.14, "parting_Si5–H6_Å": 1.51, "bonded": "no bond to the slab"}, "top": {"eV_against_the_top_on_the_structures_mesh": 0.0, "parting_Si5–H6_Å": 1.73, "bonded": "Si to 1 Si; H to 1 Si"}, "after": {"eV_against_the_top_on_the_structures_mesh": -1.6, "parting_Si5–H6_Å": 3.85, "bonded": "Si to 1 Si; H to 1 Si"}}, "at_the_top": {"bonds_to_the_slab_Å": {"Si5–Si(s)": [2.89], "H6–Si(s)": [1.73]}, "own_bonds_Å": {"Si1–H2": 1.5, "Si1–H3": 1.5, "Si1–H4": 1.5, "Si1–Si5": 2.35, "Si5–H6": 1.73, "Si5–H7": 1.51, "Si5–Si8": 2.35, "Si8–H9": 1.5, "Si8–H10": 1.5, "Si8–H11": 1.5}, "bader_charge_e": -0.23, "bader_charges_e": {"Si1": 1.99, "Si5": 0.82, "Si8": 1.99}, "work_function_eV": {"clean": 5.07, "with_it": 4.96}, "largest_move_of_a_slab_atom_Å": 0.16, "wavenumbers_cm-1": "223i 33 46 58 78 86 123 149 155 313 370 419 437 477 525 542 582 639 696 824 840 896 901 905 909 1255 2029 2122 2125 2137 2139 2141 2146", "structure_Å": "Si1 0.00 0.00 3.08; H2 1.15 0.87 2.70; H3 -0.31 0.19 4.53; H4 -1.19 0.39 2.27; Si5 0.56 -2.24 2.64; H6 -0.45 -3.03 1.48; H7 -0.21 -3.07 3.64; Si8 2.82 -2.80 2.95; H9 3.11 -4.10 2.26; H10 3.66 -1.74 2.33; H11 3.16 -2.95 4.40; Si(s) 1.37 -1.31 0.02; Si(s) -0.93 -3.70 -0.04"}}, "notes": ["Si3H8* is taken as it lands from the gas, with no full bond from its Si to the slab. A form with one may be much lower, and may be the one in which it lands on another face.", "In RPBE the reactant lies above the free molecule at this structure, so that method's rates here mean little."], "run_times": ["a search for a fragment's poses with the learned potential PET-MAD (107 atoms): 632 s on 16 vCPUs (AMD EPYC).", "a search for a step's saddles with the learned potential PET-MAD (107 atoms): 1,278 s on 16 vCPUs (AMD EPYC).", "rev-vdW-DF2 search for a saddle and its ends in our DFT code, with the learned potential PET-MAD choosing the steps, 2 runs (107 atoms): 787 to 3,088 s each on 16 vCPUs (Intel Xeon).", "rev-vdW-DF2 relaxation of a slab in our DFT code (96 atoms): 43 s on 16 vCPUs (AMD EPYC).", "rev-vdW-DF2 single point on a slab in our DFT code, with a search for lower electronic states, 3 runs (96 to 107 atoms): 36 to 480 s each on 16 vCPUs (AMD EPYC, Intel Xeon).", "r²SCAN+rVV10 single point on a slab in our DFT code, with a search for lower electronic states, 2 runs (96 to 107 atoms): 139 to 186 s each on 16 vCPUs (AMD EPYC).", "optB88-vdW single point on a slab in our DFT code, with a search for lower electronic states, 2 runs (96 to 107 atoms): 39 to 47 s each on 16 vCPUs (AMD EPYC).", "RPBE single point on a slab in our DFT code, with a search for lower electronic states, 2 runs (96 to 107 atoms): 25 to 36 s each on 16 vCPUs (AMD EPYC).", "searches for saddles and their ends with a learned potential, and not DFT (107 atoms): 6 s on one shared H100.", "rev-vdW-DF2 force constants of an adsorbate by finite differences in our DFT code, 2 runs (107 atoms): 523 to 1,021 s each on 16 vCPUs (AMD EPYC)."]}